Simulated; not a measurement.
{"formula": "AgBr", "space_group": "Fm-3m", "property": "Raman spectrum", "method": {"name": "harmonic modes at Γ, from force constants and Born charges by perturbation theory in r²SCAN", "program": "The DFT code, with our own scripts for the modes and their symmetries", "known_error": "In our tests on 40 insulators, half of 110 measured Raman lines were met within 1.4%, and nine in ten within 7%."}, "notes": ["The remaining notes are on the crystal's structure and ground state.", "r²SCAN puts Cu's and Ag's filled d levels too high, so such a compound's gap is typically 1 to 2 eV too narrow, and can close."], "structure": {"cell": {"a": 5.786}, "sites": [["Ag", "4a", 0, 0, 0], ["Br", "4b", 0.5, 0.5, 0.5]], "relaxed_in": "r²SCAN", "starting_structure": "a measured one from the Crystallography Open Database"}, "values": {"lines_allowed_by_symmetry": 0, "strongest_line_cm-1": null, "strongest_line_percent_of_area": null, "strongest_line_efficiency_1e-9_per_cm_per_sr": 0, "total_efficiency_1e-9_per_cm_per_sr": 0, "lines": [], "optical_modes_by_where_symmetry_allows_them": {"infrared": "T1u"}, "mean_electronic_permittivity": 5.23}, "measured": ["The measured highest zone-centre phonon that isn't an LO mode is 85 cm⁻¹, at 25 K, from reflection spectra, on a bulk crystal (Strimer and co-authors).", "A measured frequency includes anharmonicity, which a harmonic one leaves out, and a mode that the measurement doesn't see can lie higher.", "Measured: electronic permittivity 4.6 (table mostly at 300 K).", "Measured: electronic permittivity 4.6."], "ground_state": {"method": "r²SCAN", "program": "dft", "energy_above_hull_meV_per_atom": 0, "magnetic_order": "none"}, "notes_on_the_results": {"notes": ["There is no first-order Raman line. Weaker scattering by pairs of phonons isn't calculated.", "A separate calculation of its harmonic spectrum, by frozen waves, found no imaginary mode at its own wavevectors."]}, "run_times": {"this_property": ["r²SCAN DFPT Γ-point phonons, permittivity and Born charges with their ground state (2 atoms, 6×6×6 k-mesh, further k-points of its own for the field's response): 5 s on 4 vCPUs (Intel Xeon 6975P-C)."]}}